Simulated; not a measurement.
{"formula": "MnScO3", "space_group": "P2_1/c", "property": "refractive index and optical absorption", "method": {"name": "r²SCAN+U by independent particles, moved to HSE06's gap, without excitons, local fields, phonons or spin–orbit coupling", "program": "dft", "known_error": "We have no test on magnets, and in our tests on 54 other crystals with direct gaps over 1.2 eV, it missed the refractive index measured below the gap by 3% on average."}, "notes": ["The onsets share the error of HSE06's gap. In our tests on 44 magnetic insulators of 3d metals, HSE06 missed the measured gap, mostly an edge of absorption, by 0.7 eV on average, and was usually too wide.", "Coordinates of k are in the reciprocal axes of the conventional cell.", "The remaining notes are on the crystal's structure and ground state.", "A real form can lie above another if it is made at high pressure or temperature. DFT can also misrank two forms, as r²SCAN puts rutile above anatase, and hcp Co above bcc.", "In our tests on oxides, the gap in r²SCAN with a U missed measured ones by 0.5 eV on average, and was about as often too wide as too narrow.", "r²SCAN+U can choose the wrong magnetic order, or give one to a crystal that really has none."], "caution": "Some of these results are doubtful; see the notes after them.", "values": {"refractive_index_at_long_wavelengths": 2.25, "electronic_permittivity": 5.05, "refractive_index_at_589_nm": 2.4, "refractive_index_at_589_nm_by_polarisation": {"at 59° from c": 2.24, "along b": 2.45, "at 29° from a": 2.5}, "birefringence_at_long_wavelengths": 0.194, "birefringence_at_589_nm": 0.261, "abbe_number": null, "onset_of_direct_absorption_at_1_per_μm_eV": 2.5, "onset_above_band_gap_eV": 0.06, "onset_of_direct_absorption_at_10_per_μm_eV": 3.31, "direct_absorption_at_589_nm_per_μm": 0, "efficiency_of_an_ideal_solar_cell_0.5_μm_thick_by_direct_absorption_percent": 12.1}, "structure": {"cell": {"a": 5.058, "b": 5.372, "c": 8.958, "beta": 120.02}, "sites": [["Mn", "2a", 0, 0, 0], ["Mn", "2d", 0.5, 0, 0.5], ["Sc", "4e", 0.205, 0.0726, 0.73], ["O", "4e", 0.1299, 0.1879, 0.4485], ["O", "4e", 0.197, 0.6804, 0.4016], ["O", "4e", 0.4239, 0.0758, 0.2732]], "relaxed_in": "r²SCAN+U (U = 1.7 eV on Mn)", "starting_structure": "a calculated one from the Materials Project"}, "ground_state": {"method": "r²SCAN+U", "program": "dft", "energy_above_hull_meV_per_atom": 51, "magnetic_order": "ferromagnetic", "kind_of_order_is_decided_in_this_method": false}, "notes_on_the_results": {"notes": ["Every transition is moved up by 1.42 eV, which makes the least direct gap 2.50 eV, as in HSE06. The band gap in HSE06 is 2.45 eV, and without phonons nothing is absorbed between the two.", "The transition across r²SCAN+U's least direct gap, at a point near k = (0.42, 0.4, −0.86), is weak: its Kane energy 2|p|²/m is 0.06 eV, as a mean over polarisations. No transition at that point up to 3.0 eV higher has a mean Kane energy of 1 eV.", "Up to 10 eV, the mean ε₂, smoothed, has peaks of 2.7 at 3.6 eV, 2.2 at 4.7 eV and 5.9 at 7.9 eV.", "The mean index rises by 0.3117 from 656 to 486 nm, for an Abbe number of 4.5, which doesn't count, since the crystal absorbs at or near those wavelengths.", "Sunlight (AM1.5G) offers 6.9 mA/cm² above the band gap of 2.45 eV, of which a film 500 nm thick on a mirror, with no reflection at its front, absorbs 6.1 by direct transitions. With only the radiative loss of a perfect absorber with that gap, a film's efficiency would be 12.1%. That is as uncertain as the absorption near the edge.", "The shift exceeds the gap that it corrects, so the strength of the absorption near the edge is uncertain. Where that absorption is strong, the index is uncertain too, even at long wavelengths. In a magnet one shift for all transitions is crude, and those within an ion's own shell, which colour many such crystals, are missing.", "The remaining notes are on the crystal's structure and ground state.", "The crystal lies 51 meV per atom above another structure of this formula, one from the Materials Project in space group P6_3cm.", "The magnetic order is undecided, since the lowest states are too close to rank with confidence.", "The gap depends on the order: in r²SCAN+U and on the same k-points, another state, with opposed spins and no net moment, has a gap that is 0.35 eV wider."]}, "run_times": {"this_property": ["HSE06 single point with band energies (20 atoms, 36 k-points, bands at 6 k-points, spin-polarised): 64 s on 16 vCPUs (AMD EPYC).", "r²SCAN+U single point with independent-particle optics, 2 runs (20 atoms, 200 k-points, spin-polarised): 56 s (1 k-point for the optics, 65 empty bands) and 23 min (91 empty bands) on 16 vCPUs (AMD EPYC).", "Together these used 6.7 vCPU-hours."]}}